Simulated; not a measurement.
{"formula": "Tl3NpSn2S6", "space_group": "C2/m", "property": "altermagnetism and spin splitting", "method": {"name": "r²SCAN+rVV10", "program": "dft", "known_error": "Its classing of a given order agreed with a second analysis for all 137 antiferromagnets in our tests, so it is as sure as the calculated order and structure."}, "notes": ["These values belong to the calculated collinear order, which may well not be the real one, and another order would have others.", "In the calculated order, spins are opposed in half of the Np–Np pairs at 7.03 Å and in all at 7.05 Å. The real crystal's pattern can be another.", "The values leave out spin–orbit coupling.", "The remaining notes are on the crystal's structure and ground state.", "A partly filled 5f shell has several states in r²SCAN, and a calculation can end in one that is up to 0.1 eV per atom above the lowest, with another gap and another ranking of the magnetic orders.", "The moments on neptunium are the spins alone, without the orbital moment, which opposes the spin and is usually as large or larger. The real moments on neptunium, and their order, may be quite different, or they may vanish.", "r²SCAN+rVV10 can give a metal moments that are too large, or that the real one lacks, and can choose the wrong order."], "structure": {"cell": {"a": 7.053, "b": 12.173, "c": 7.638, "beta": 107.58}, "sites": [["Tl", "2a", 0, 0, 0], ["Tl", "4g", 0, 0.3303, 0], ["Np", "2d", 0, 0.5, 0.5], ["Sn", "4h", 0, 0.1666, 0.5], ["S", "4i", 0.2468, 0, 0.7038], ["S", "8j", 0.2263, 0.339, 0.6985]], "relaxed_in": "r²SCAN+rVV10", "starting_structure": "a calculated one from the Alexandria database"}, "values": {"is_altermagnet": false, "largest_spin_moment_within_a_sphere_μB": 2.93}, "ground_state": {"method": "r²SCAN+rVV10", "program": "dft", "energy_above_hull_meV_per_atom": 44, "magnetic_order": "antiferromagnetic"}, "notes_on_the_results": {"notes": ["It isn't an altermagnet, since a translation takes one spin's atoms to the other's, which makes the two spins' bands the same at every k-point. None of the orders that were searched is one.", "The remaining notes are on the crystal's structure and ground state.", "The ground state's Fermi level lies about 0.3 eV below a gap of about 0.6 eV, with 2 holes between them for every 24 atoms. r²SCAN puts the filled 5f levels of neptunium too high and the empty ones too low, which can close a gap."]}}